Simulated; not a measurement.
{"property": "core-level binding energies and their shifts (XPS)", "surface": "amorphous InGaZnO₄ with 6.9 OH per nm²", "species": "What this step leaves on the surface.", "step": "Co-reactant's ligand exchange, on amorphous InGaZnO₄ with 6.9 OH per nm²: first In(acac)₃ binds at O–H and loses acac as Hacac; and in this step H₂O replaces the grafted group's acac with OH, releasing Hacac", "equation": "O–In(acac)₂* + H₂O → O–In(OH)(acac)* + Hacac", "notation": "A star marks what is bound to the surface. The atoms before a grafted atom count the surface's hydrogens that its ligands have taken, and it may be bonded to more. acac is acetylacetonato.", "molecules": ["In(acac)₃, tris(acetylacetonato)indium", "H₂O, water", "Hacac, acetylacetone (enol)"], "structure_from": "r²SCAN+rVV10 in our DFT code relaxed it, after a search with a learned potential. In that functional the step's energy is +0.44 eV, where a negative one is downhill. That doesn't show that the step occurs, and the product may have lower forms.", "series": ["Core levels after a step on several surfaces: first In(acac)₃ binds at X–H and loses acac as Hacac; and in this step H₂O replaces the grafted group's acac with OH, releasing Hacac, changing the surface", "Core levels after a step on amorphous InGaZnO₄ with 6.9 OH per nm²: first InL₃ binds at O–H and loses L as HL; and in this step H₂O replaces the grafted group's L with OH, releasing HL, changing the ligand L"], "slab": "The slab was cut from a glass that the learned potential PET-MAD-S 1.6 quenched from the melt, and that r²SCAN+rVV10 relaxed to zero stress. Its lower part is held, and carries three split water molecules. That potential placed the water, and annealed the slab, and r²SCAN+rVV10 then chose among several forms. Here its cell has 58 O, 12 Zn, 13 In, 12 Ga, 21 H and 5 C in all, on 1.16 nm², which makes 0.86 of the added species per nm². This is one patch of 1.2 nm² of one glass, whose sites differ from each other and from other patches'. The clean face is metastable, as a rearranged form of a slab of 105 atoms lies about 0.4 eV lower in r²SCAN+rVV10.", "definition": "A binding energy is the energy that takes one electron out of that atom's core shell, with the other electrons relaxed and the nuclei held, as in the main line of an X-ray photoelectron spectrum (XPS). It counts from the clean face's vacuum level, with the substrate's own lines held where they are on the clean face, as spectra are aligned in practice. A measured spectrum counts from the sample's Fermi level, and so lies several eV lower, so it's the distances between the lines here, the substrate's included, that compare with one. A shift is this line less the other, so that a positive one is a higher binding energy. Its initial-state part is the change in the depth of the shell's Kohn–Sham level without a hole, and its final-state part is the rest, which is negative where the hole is better screened. Satellites, multiplets and vibrations are left out.", "method": "Plane-wave PAW DFT in VASP 6.6.1, in r²SCAN, HSE06 and PBEsol, all on that one structure, with a cutoff of 450 eV, real-space projectors, Gaussian smearing of 0.05 eV, the Γ point, and the Coulomb kernel cut off across the vacuum. The PAW files are O, Zn, In_d, Ga_d, H and C. Each energy is the difference of two self-consistent total energies, with and without the hole (ΔSCF). The hole is spherical and has no spin, and the rest of the core is frozen. The runs have no spin. The electron leaves the slab. Our own classical correction turns the thin slab, with a hole in every cell, into a thick solid with one hole. It treats the hole as a charge in a layered dielectric (after Komsa and Pasquarello, Phys. Rev. Lett. 110, 095505, 2013), whose permittivity is the slab's own answer to a field in r²SCAN. With a hole the bands' fillings are held, with few or no empty bands, so VASP's warnings of too few bands and of their order are expected. The energy is minimised until a step gains under 3 meV, or for at most 16 steps (twice, if those still gain over 30), in PBEsol from the ground state's orbitals, and then in each other functional from the last one's. That aims at the state which grows out of the ground state, though where the hole pulls an empty level down, electrons can drift into it. Charges are Bader's, from critic2, and count the hole's own. They're only a rough guide to a shift, since a hole makes its atom's basin swell, and the border between two atoms of one element moves easily. So a species' gain of Bader electrons overstates what the hole draws from the slab, most of all where its atom is bonded to the surface. A bond here is a distance within about 0.4 Å of the sum of two covalent radii.", "scale": "The calculation gives only differences, so each functional is made to match one measured line of each element, which no shift depends on: In 3d5/2 at 443.9 eV from the Fermi level in indium (as given by the X-Ray Data Booklet), with HSE06 made to match r²SCAN on InMe3 gas instead; O 1s at 539.9 eV in H2O gas (as given by Ozaki et al., 2016); C 1s at 290.84 eV in CH4 gas (as given by Wang and Chong, 2025); Zn 2p3/2 at 1021.8 eV from the Fermi level in zinc (as given by the X-Ray Data Booklet), with HSE06 made to match r²SCAN on ZnMe2 gas instead; Ga 2p3/2 at 1116.4 eV from the Fermi level in gallium (as given by the X-Ray Data Booklet), with HSE06 made to match r²SCAN on GaMe3 gas instead. ", "known_errors": "Our lab check was on OH, water and small molecules on oxides, half of them on TiO₂. r²SCAN missed 14 measured shifts between two lines of one element in one sample by 0.30 eV on average, or 11% of their mean size (HSE06 by 0.31 eV and PBEsol by 0.29 eV), and by 1.1 at most, and had the right sign in 14 of the 14 of 0.2 eV or more. It missed 4 distances between lines of unlike elements by 0.34 eV on average, or 0.16% (HSE06 by 0.26 eV and PBEsol by 0.53 eV), and by 0.5 at most. That met our own marks. It had no case like this one, with such a species on this sort of substrate, so these values' errors may be larger. The scale of In, Zn and Ga is set in a metallic crystal, and carries over to other materials less well. On such scales r²SCAN's binding energies of gases were off from measurements by -0.1 to +0.1 eV for Sn, -1.2 to -0.3 eV for Ti, -1.1 to -0.3 eV for Cr, +0.3 to +0.4 eV for Fe and +0.2 to +0.9 eV for Co (at most 0.3%), and no other element was tested. A distance between such a line and another element's has that error too, and shifts between like compounds should be surer. On the molecules by which we chose the PAW files, r²SCAN's shifts differed on average from those of all-electron PySCF, whose whole core relaxes, by 0.04 eV for In (2%; 3 molecules; 0.08 eV in the final-state part alone), 0.03 eV for O (2%; 8 molecules; 0.05 eV in the final-state part alone), 0.05 eV for C (1%; 10 molecules; 0.03 eV in the final-state part alone), 0.14 eV for Zn (6%; 3 molecules; 0.29 eV in the final-state part alone) and 0.04 eV for Ga (2%; 4 molecules; 0.29 eV in the final-state part alone). In tests on a few insulators and semiconductors, a line moved by 0.03 eV on average and 0.16 at most with the holes twice as far apart, at the same coverage (21 holes, in PBEsol); by 0.03 eV on average and 0.10 at most with a thicker slab (9 holes, in PBEsol); by 0.01 eV on average and 0.08 at most with a finer k-mesh (15 holes, in PBEsol); by 0.03 eV on average and 0.13 at most with a cutoff of 600 eV and exact projectors (9 holes, in r²SCAN). Between our thin slabs of one compound, the distance of the substrate's own lines from each other varies by up to about 0.4 eV (0.7 in SrTiO₃). No shift of a surface species from a free molecule was checked against measurements, and such a one also has the error of the face's vacuum level. The lines are for this coverage, and include the field of the species in the other cells. In three PBEsol tests outside metals, a quarter of the coverage moved a line by 0.14 to 0.37 eV, or 14 to 27% of the species' change to the vacuum level. A line also depends on its structure: bonds 0.02 Å shorter moved one molecule's Hf 4f by 0.22 eV.", "doubts_on_the_structure": ["Each line's atom is described by its bonds in the structure that was used."], "not_calculated": "The lines of 4 further sorts of atom in or beside the species.", "substrate": {"about": "Its own lines are of a hole on one atom near the clean slab's middle, which is only 5 Å under its outermost atoms, moved by their initial-state shifts to the mean of that element's atoms there.", "binding_energy_eV": {"In 3d5/2": {"r²SCAN": 448.97, "HSE06": 449.05, "PBEsol": 448.82}, "Ga 2p3/2": {"r²SCAN": 1121.72, "HSE06": 1121.84, "PBEsol": 1121.49}, "Zn 2p3/2": {"r²SCAN": 1025.85, "HSE06": 1025.97, "PBEsol": 1025.75}, "O 1s": {"r²SCAN": 534.55, "HSE06": 534.54, "PBEsol": 534.64}}, "standard_deviation_of_those_atoms'_levels_in_r²SCAN_eV": {"In": 0.35, "Ga": 0.36, "Zn": 0.21, "O": 0.43}, "electronic_permittivity_in_the_slab's_middle_in_r²SCAN": 4.0, "change_of_the_vacuum_level_from_the_clean_face's_in_r²SCAN_eV": 0.18}, "lines": [{"line": "In 3d5/2", "atom": "In1", "which_is": "In in C5H8InO3, bonded to 3 O, and to 3 O of the surface", "atoms_like_it_with_itself": 1, "bond_lengths_ang": {"O": [2.13, 2.14, 2.15], "surface O": [2.11, 2.26, 2.27]}, "height_over_the_clean_face's_outermost_heavy_atom_ang": 0.1, "binding_energy_eV": {"r²SCAN": 449.19, "HSE06": 449.27, "PBEsol": 449.06}, "shifts": [{"from": "the substrate's own line", "eV": {"r²SCAN": 0.21, "HSE06": 0.22, "PBEsol": 0.24}, "initial-state_part_in_r²SCAN_eV": -0.14, "final-state_part_in_r²SCAN_eV": 0.35}, {"from": "free In(acac)3's In bonded to 6 O", "eV": {"r²SCAN": -0.59, "HSE06": -0.59, "PBEsol": -0.65}, "initial-state_part_in_r²SCAN_eV": 0.34, "final-state_part_in_r²SCAN_eV": -0.93}], "in_r²SCAN": {"bader_charge_without_and_with_the_hole_e": [1.99, 2.44], "species'_gain_of_bader_electrons_with_the_hole": 0.32, "correction_for_the_hole's_images_already_included_eV": 2.96}}, {"line": "O 1s", "atom": "O2", "which_is": "O in C5H8InO3, bonded to H and In, and to In of the surface", "atoms_like_it_with_itself": 1, "bond_lengths_ang": {"H": [0.97], "In": [2.14], "surface In": [2.18]}, "hydrogen_bonds": ["donated to O, 1.97 Å from the H"], "height_over_the_clean_face's_outermost_heavy_atom_ang": 0.6, "binding_energy_eV": {"r²SCAN": 535.53, "HSE06": 535.53, "PBEsol": 535.54}, "shifts": [{"from": "the substrate's own line", "eV": {"r²SCAN": 0.99, "HSE06": 0.99, "PBEsol": 0.9}, "initial-state_part_in_r²SCAN_eV": -0.12, "final-state_part_in_r²SCAN_eV": 1.11}, {"from": "free H2O's O bonded to 2 H", "eV": {"r²SCAN": -4.37, "HSE06": -4.37, "PBEsol": -4.36}, "initial-state_part_in_r²SCAN_eV": -0.95, "final-state_part_in_r²SCAN_eV": -3.42}], "in_r²SCAN": {"bader_charge_without_and_with_the_hole_e": [-1.36, null], "species'_gain_of_bader_electrons_with_the_hole": 0.27, "correction_for_the_hole's_images_already_included_eV": 2.96}}, {"line": "C 1s", "atom": "C3", "which_is": "C in C5H8InO3, bonded to O and 2 C", "atoms_like_it_with_itself": 2, "bond_lengths_ang": {"O": [1.28], "C": [1.4, 1.49]}, "height_over_the_clean_face's_outermost_heavy_atom_ang": 1.5, "binding_energy_eV": {"r²SCAN": 291.58, "HSE06": 291.81, "PBEsol": 291.49}, "shifts": [{"from": "free In(acac)3's C bonded to O and 2 C", "eV": {"r²SCAN": -0.65, "HSE06": -0.6, "PBEsol": -0.71}, "initial-state_part_in_r²SCAN_eV": 0.19, "final-state_part_in_r²SCAN_eV": -0.84}], "in_r²SCAN": {"bader_charge_without_and_with_the_hole_e": [0.69, -0.39], "species'_gain_of_bader_electrons_with_the_hole": 0.16, "correction_for_the_hole's_images_already_included_eV": 3.2}}, {"line": "O 1s", "atom": "O4", "which_is": "O in C5H8InO3, bonded to C and In", "atoms_like_it_with_itself": 2, "bond_lengths_ang": {"C": [1.28], "In": [2.15]}, "height_over_the_clean_face's_outermost_heavy_atom_ang": 0.5, "binding_energy_eV": {"r²SCAN": 536.24, "HSE06": 536.21, "PBEsol": 536.26}, "shifts": [{"from": "the substrate's own line", "eV": {"r²SCAN": 1.69, "HSE06": 1.67, "PBEsol": 1.61}, "initial-state_part_in_r²SCAN_eV": 0.8, "final-state_part_in_r²SCAN_eV": 0.89}, {"from": "free In(acac)3's O bonded to C and In", "eV": {"r²SCAN": -0.54, "HSE06": -0.51, "PBEsol": -0.61}, "initial-state_part_in_r²SCAN_eV": 0.39, "final-state_part_in_r²SCAN_eV": -0.93}], "in_r²SCAN": {"bader_charge_without_and_with_the_hole_e": [-1.23, -0.74], "species'_gain_of_bader_electrons_with_the_hole": 0.17, "correction_for_the_hole's_images_already_included_eV": 3.12}}, {"line": "C 1s", "atom": "C5", "which_is": "C in C5H8InO3, bonded to 3 H and C", "atoms_like_it_with_itself": 2, "bond_lengths_ang": {"H": [1.09, 1.09, 1.1], "C": [1.49]}, "height_over_the_clean_face's_outermost_heavy_atom_ang": 1.5, "binding_energy_eV": {"r²SCAN": 289.29, "HSE06": 289.35, "PBEsol": 289.25}, "shifts": [{"from": "free In(acac)3's C bonded to 3 H and C", "eV": {"r²SCAN": -1.16, "HSE06": -1.13, "PBEsol": -1.2}, "initial-state_part_in_r²SCAN_eV": -0.24, "final-state_part_in_r²SCAN_eV": -0.92}], "in_r²SCAN": {"bader_charge_without_and_with_the_hole_e": [-0.04, -1.13], "species'_gain_of_bader_electrons_with_the_hole": 0.11, "range_of_the_like_atoms'_initial-state_shifts_from_this_one_eV": [0.0, 0.26], "correction_for_the_hole's_images_already_included_eV": 3.17}}, {"line": "C 1s", "atom": "C6", "which_is": "C in C5H8InO3, bonded to H and 2 C", "atoms_like_it_with_itself": 1, "bond_lengths_ang": {"H": [1.08], "C": [1.4, 1.4]}, "height_over_the_clean_face's_outermost_heavy_atom_ang": 2.5, "binding_energy_eV": {"r²SCAN": 288.83, "HSE06": 288.86, "PBEsol": 288.88}, "shifts": [{"from": "free In(acac)3's C bonded to H and 2 C", "eV": {"r²SCAN": -0.58, "HSE06": -0.55, "PBEsol": -0.63}, "initial-state_part_in_r²SCAN_eV": 0.15, "final-state_part_in_r²SCAN_eV": -0.73}], "in_r²SCAN": {"bader_charge_without_and_with_the_hole_e": [0.12, -1.25], "species'_gain_of_bader_electrons_with_the_hole": 0.14, "correction_for_the_hole's_images_already_included_eV": 3.28}}, {"line": "In 3d5/2", "atom": "In7", "which_is": "surface In bonded to 4 O, and to O of the species", "atoms_like_it_with_itself": 1, "bond_lengths_ang": {"O": [2.05, 2.07, 2.13, 2.21], "species O": [2.18]}, "height_over_the_clean_face's_outermost_heavy_atom_ang": -0.7, "binding_energy_eV": {"r²SCAN": 449.02, "HSE06": 449.11, "PBEsol": 448.94}, "shifts": [{"from": "the substrate's own line", "eV": {"r²SCAN": 0.05, "HSE06": 0.05, "PBEsol": 0.12}, "initial-state_part_in_r²SCAN_eV": -0.33, "final-state_part_in_r²SCAN_eV": 0.38}], "in_r²SCAN": {"bader_charge_without_and_with_the_hole_e": [1.93, 2.39], "correction_for_the_hole's_images_already_included_eV": 2.84}}, {"line": "O 1s", "atom": "O8", "which_is": "surface O bonded to Ga, Zn and In, and to In of the species", "atoms_like_it_with_itself": 1, "bond_lengths_ang": {"Ga": [1.9], "Zn": [1.91], "In": [2.27], "species In": [2.26]}, "height_over_the_clean_face's_outermost_heavy_atom_ang": -2.0, "binding_energy_eV": {"r²SCAN": 535.01, "HSE06": 535.0, "PBEsol": 535.13}, "shifts": [{"from": "the substrate's own line", "eV": {"r²SCAN": 0.46, "HSE06": 0.46, "PBEsol": 0.48}, "initial-state_part_in_r²SCAN_eV": 0.28, "final-state_part_in_r²SCAN_eV": 0.18}], "in_r²SCAN": {"bader_charge_without_and_with_the_hole_e": [-1.28, -0.8], "correction_for_the_hole's_images_already_included_eV": 2.77}}, {"line": "Zn 2p3/2", "atom": "Zn9", "which_is": "surface Zn bonded to 4 O", "atoms_like_it_with_itself": 1, "bond_lengths_ang": {"O": [1.89, 1.96, 2.0, 2.02]}, "height_over_the_clean_face's_outermost_heavy_atom_ang": -2.5, "binding_energy_eV": {"r²SCAN": 1025.87, "HSE06": 1026.0, "PBEsol": 1025.79}, "shifts": [{"from": "the substrate's own line", "eV": {"r²SCAN": 0.02, "HSE06": 0.03, "PBEsol": 0.04}, "initial-state_part_in_r²SCAN_eV": -0.16, "final-state_part_in_r²SCAN_eV": 0.18}], "in_r²SCAN": {"bader_charge_without_and_with_the_hole_e": [1.3, 1.9], "correction_for_the_hole's_images_already_included_eV": 2.7}}, {"line": "Ga 2p3/2", "atom": "Ga10", "which_is": "surface Ga bonded to 4 O", "atoms_like_it_with_itself": 1, "bond_lengths_ang": {"O": [1.82, 1.83, 1.84, 1.88]}, "height_over_the_clean_face's_outermost_heavy_atom_ang": -1.7, "binding_energy_eV": {"r²SCAN": 1121.55, "HSE06": 1121.67, "PBEsol": 1121.39}, "shifts": [{"from": "the substrate's own line", "eV": {"r²SCAN": -0.17, "HSE06": -0.17, "PBEsol": -0.1}, "initial-state_part_in_r²SCAN_eV": -0.44, "final-state_part_in_r²SCAN_eV": 0.27}], "in_r²SCAN": {"bader_charge_without_and_with_the_hole_e": [1.89, 2.28], "correction_for_the_hole's_images_already_included_eV": 2.76}}], "agreement_of_the_functionals": {"shifts_whose_sign_they_agree_on": 10, "shifts_whose_sign_they_disagree_on": 0, "other_shifts_within_0.1_eV_of_zero_in_one_or_more": 3, "their_mean_span": "0.06 eV, or 7% of the shifts' mean size"}, "clean_face's_top_atoms'_binding_energies_in_r²SCAN_eV": ["O bonded to H, Ga and In, 2.7 Å deep: 535.99", "O bonded to H, Ga and In, 0.3 Å deep: 537.20", "Ga bonded to 4 O, 2.0 Å deep: 1121.90", "Ga bonded to 4 O, 2.5 Å deep: 1122.23", "Zn bonded to 4 O, 1.8 Å deep: 1026.25", "In bonded to 5 O, 1.4 Å deep: 449.67", "O bonded to H and Ga, 0.0 Å deep: 536.09", "O bonded to H and Ga, 0.4 Å deep: 536.46", "O bonded to H and 2 Zn, 1.8 Å deep: 536.45", "O bonded to H, In and Zn, 0.5 Å deep: 535.83", "Ga bonded to 5 O, 1.8 Å deep: 1122.26"], "structure": {"about": "In Å, with z along the outward normal. The atoms with lines are numbered, and the rest of the species and the slab's nearest atoms follow.", "cell_ang": [[10.829, 0.0, 0.0], [0.318, 10.751, 0.0], [0.0, 0.0, 27.0]], "atoms": ["In1 0.00 0.00 0.00", "O2 1.40 -1.54 0.48", "C3 -2.46 -1.21 1.43", "O4 -1.67 -1.30 0.43", "C5 -3.59 -2.18 1.44", "C6 -2.37 -0.27 2.46", "In7 3.01 -0.85 -0.81", "O8 -0.36 -0.90 -2.04", "Zn9 2.48 -3.55 -2.62", "Ga10 1.81 2.20 -1.76", "C -1.58 1.72 3.75", "C -1.44 0.76 2.60", "O -0.45 1.01 1.82", "H -2.23 1.33 4.53", "H -0.59 1.95 4.16", "H -2.01 2.65 3.37", "H -3.13 -0.33 3.23", "H -4.35 -1.85 0.73", "H -4.06 -2.26 2.42", "H -3.26 -3.17 1.12", "H 1.06 -2.45 0.35", "O 0.65 3.50 -1.27", "O 1.84 0.90 -0.48", "O 1.90 1.30 -3.37", "O 3.46 3.02 -2.13", "O 2.43 -1.65 -2.63", "Ga -1.65 0.40 -2.54", "Zn -0.79 -2.74 -1.74", "O 3.54 -5.01 -1.87", "O -0.13 -3.88 -0.29", "O 0.58 -4.16 -2.84", "O 3.63 -3.57 -4.28", "O 4.36 -2.29 -0.24", "H -0.95 3.12 1.49", "O 4.66 0.52 -1.36", "In 1.00 -0.68 -3.84", "O -1.31 1.47 -1.12", "H 5.87 -3.56 -0.64", "H -0.73 -4.03 0.46", "H 3.56 3.96 -1.88", "H 4.13 -4.74 -1.14", "H 4.08 -2.66 0.60", "O -0.87 0.45 -4.22", "O 6.19 -4.47 -0.73", "H 4.38 1.46 -1.37"]}, "run_times": ["the ground state of a slab in VASP, in PBEsol and then r²SCAN and then HSE06, with its answer to a field (121 atoms): 3,326 s on 16 vCPUs (AMD EPYC).", "a core hole of a slab in VASP, in PBEsol and then r²SCAN and then HSE06, 10 runs (121 atoms): 900 to 1,948 s each on 16 vCPUs (AMD EPYC, Intel Xeon)."]}